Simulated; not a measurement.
{"formula": "LiHgInF6", "space_group": "P4_2nm", "property": "refractive index and optical absorption", "method": {"name": "r²SCAN by independent particles, moved to HSE06's gap, without excitons, local fields, phonons or spin–orbit coupling", "program": "dft", "known_error": "In our tests on 54 crystals with direct gaps over 1.2 eV, it missed the refractive index measured below the gap by 3% on average, while Abbe numbers were about a quarter too high, and absorption near the edge was often only half the measured."}, "notes": ["If p, d or f levels of Hg form a band edge, spin–orbit coupling mixes them, which can brighten a weak or forbidden transition, though not one that parity forbids, and can shrink the spread between polarisations.", "The onsets rest on HSE06's gap, which is too narrow in such halides, and leave out excitons, which lower a real edge and so take back part of that error. In our tests on five, that gap lay from 1.5 eV under the measured edge of absorption to 0.3 above it.", "The remaining notes are on the crystal's structure and ground state.", "The gap of a halide in r²SCAN is typically 25 to 35% too narrow, by our tests.", "With spin–orbit coupling a gap in r²SCAN is usually too narrow, so it needn't be nearer the real one than the gap without."], "caution": "Some of these results are doubtful; see the notes after them.", "structure": {"cell": {"a": 4.957, "c": 10.029}, "sites": [["Li", "2a", 0, 0, 0], ["Hg", "2a", 0, 0, 0.3302], ["In", "2a", 0, 0, 0.6624], ["F", "4c", 0.1798, 0.1798, 0.8291], ["F", "4c", 0.2037, 0.2037, 0.149], ["F", "4c", 0.2066, 0.2066, 0.5128]], "relaxed_in": "r²SCAN", "starting_structure": "a calculated one from the Alexandria database"}, "values": {"refractive_index_at_long_wavelengths": 1.55, "electronic_permittivity": 2.4, "refractive_index_at_589_nm": 1.56, "refractive_index_at_589_nm_by_polarisation": {"across c": 1.55, "along c": 1.58}, "birefringence_at_long_wavelengths": 0.027, "birefringence_at_589_nm": 0.028, "abbe_number": 51, "onset_of_direct_absorption_at_1_per_μm_eV": 5.04, "onset_above_band_gap_eV": 0.68, "onset_of_direct_absorption_at_10_per_μm_eV": 6.13, "direct_absorption_at_589_nm_per_μm": 0, "efficiency_of_an_ideal_solar_cell_0.5_μm_thick_by_direct_absorption_percent": 0.0}, "ground_state": {"method": "r²SCAN", "program": "dft", "energy_above_hull_meV_per_atom": 40, "magnetic_order": "none"}, "notes_on_the_results": {"notes": ["Every transition is moved up by 1.39 eV, which makes the least direct gap 4.82 eV, as in HSE06. The band gap in HSE06 is 4.35 eV, and without phonons nothing is absorbed between the two.", "The transition across r²SCAN's least direct gap, at Γ, is weak: its Kane energy 2|p|²/m is 0.01 eV, as a mean over polarisations (0.00 across c and 0.02 along c). That is summed over the 3 transitions within about 0.03 eV of the lowest. The first transition at that point whose mean Kane energy is 1 eV or more lies 1.02 eV higher.", "Some polarisation reaches 1 per μm at 4.98 eV, and at 5.23 eV all of them do, a spread of 0.25 eV. By axis, it is first reached at 4.98 eV across c and 5.23 eV along c.", "Up to 12 eV, the mean ε₂, smoothed by 0.1 eV, has peaks of 1.9 at 7.9 eV, 1.8 at 8.4 eV and 1.5 at 10.9 eV.", "Spin–orbit coupling, which is left out, narrows the least direct gap by 0.18 eV, and may move the onsets by as much."]}, "run_times": {"this_property": ["HSE06 single point with band energies (18 atoms, 75 k-points, bands at 6 k-points): 37 s on 16 vCPUs (Intel Xeon).", "r²SCAN single point with independent-particle optics (18 atoms, 64 k-points, 132 bands, k·p interpolation between the k-points): 1.8 min on 4 vCPUs (Intel Xeon).", "r²SCAN single point with independent-particle optics (18 atoms, 64 k-points, 1 k-point for the optics, 29 empty bands): 37 s on 4 vCPUs (Intel Xeon).", "Together these used 19 vCPU-minutes."]}}